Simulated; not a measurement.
{"formula": "K2Al(IO3)6", "space_group": "R-3", "property": "electric field gradients and quadrupole couplings", "method": {"name": "r²SCAN", "program": "dft", "known_error": "In our tests on 74 crystals, none a known magnet or with a U, 83 quadrupole couplings lay typically 10% from the measured ones, but small ones can be far off, and in four salts with nearly degenerate d orbitals Fe's Mössbauer splittings were mostly 1.6 to 3 times too large."}, "notes": ["The gradients are for atoms at rest. Vzz is the tensor's principal value of largest size. A coupling is the size of eQVzz/h, for the isotope's tabulated quadrupole moment Q (Stone, IAEA, INDC(NDS)-0833, 2021). A site's number counts its element's sites in the structure's order.", "Spin–orbit coupling is left out, which can move the gradients at and beside I. In our tests it moved some heavy elements' by next to nothing, and Bi's in Bi₂Se₃ by over half.", "The gradients are those of the magnetic state, whose order, uneven filling of the orbitals or slight distortion can give a site a gradient or an asymmetry that the structure's symmetry forbids. Where it makes a site's atoms differ, the largest is given. An NQR line leaves out the hyperfine field of that order, which would split it.", "The remaining notes are on the crystal's structure and ground state.", "Without a U, r²SCAN can turn an insulating oxide or halide with moments into a metal.", "r²SCAN can give a metal moments that are too large, or that the real one lacks, and can choose the wrong order."], "caution": "Some of these results are doubtful; see the notes after them.", "structure": {"cell": {"a": 11.211, "c": 11.182}, "sites": [["K", "6c", 0, 0, 0.3252], ["Al", "3a", 0, 0, 0], ["I", "18f", 0.023, 0.4093, 0.775], ["O", "18f", 0.0473, 0.5689, 0.3654], ["O", "18f", 0.0661, 0.5414, 0.1194], ["O", "18f", 0.0682, 0.1541, 0.1046]], "relaxed_in": "r²SCAN", "starting_structure": "a guess, made by putting other elements into another crystal's structure, and relaxing or resizing it with learned potentials"}, "values": {"sites": {"K": {"Vzz_1e21_V_per_m2": 0.93, "asymmetry": 0.0, "isotope": "39K", "quadrupole_coupling_size_MHz": 1.35, "highest_NQR_line_MHz": 0.677}, "Al": {"Vzz_1e21_V_per_m2": -0.12, "asymmetry": 0.0, "isotope": "27Al", "quadrupole_coupling_size_MHz": 0.422, "highest_NQR_line_MHz": 0.127}, "I": {"Vzz_1e21_V_per_m2": -52.2, "asymmetry": 0.24, "Vzz_axis": "at 54° to its shortest bond (to O)", "isotope": "127I", "quadrupole_coupling_size_MHz": 868, "highest_NQR_line_MHz": 257}, "O1": {"Vzz_1e21_V_per_m2": 13.4, "asymmetry": 0.32, "isotope": "17O", "quadrupole_coupling_size_MHz": 8.3, "highest_NQR_line_MHz": 2.44}, "O2": {"Vzz_1e21_V_per_m2": 15.7, "asymmetry": 0.2, "isotope": "17O", "quadrupole_coupling_size_MHz": 9.74, "highest_NQR_line_MHz": 2.9}, "O3": {"Vzz_1e21_V_per_m2": 14.1, "asymmetry": 0.18, "isotope": "17O", "quadrupole_coupling_size_MHz": 8.74, "highest_NQR_line_MHz": 2.61}}}, "ground_state": {"method": "r²SCAN", "program": "dft", "energy_above_hull_meV_per_atom": 18, "magnetic_order": "ferromagnetic", "kind_of_order_is_decided_in_this_method": false}, "notes_on_the_results": {"notes": ["By Löwdin's projections, I's p orbital along the axis of Vzz holds 1.14 electrons, and the two across it 0.84 each on average. These counts move charge from anions to cations, so they compare only between sites with like neighbours, and to about 0.03 electron. In our tests such counts followed large changes of a gradient, but not always those of about 10%.", "At K, Al, O1, O2 and O3, a coarser mesh of k-points may change the gradient by up to a quarter, or by 0.04 × 10²¹ V/m² where it is small.", "The remaining notes are on the crystal's structure and ground state.", "The magnetic order is undecided, since no order with opposed spins was tried.", "The ground state's Fermi level lies about 0.1 eV below a gap of about 3.7 eV, with 1 hole between them for every 27 atoms. A functional without exact exchange, or a high symmetry, can spread out a carrier that the real crystal traps."]}, "run_times": {"this_property": ["r²SCAN single point with electric field gradients, 2 runs (27 atoms, spin-polarised): 60 s (162 k-points) and 91 s (275 k-points) on 16 vCPUs (Intel Xeon).", "r²SCAN single point (27 atoms, 250 k-points, spin-polarised): 2.2 min on 16 vCPUs (Intel Xeon).", "Together these used 75 vCPU-minutes."]}}